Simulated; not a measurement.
{"formula": "HfTiO4", "space_group": "I4_1/a", "property": "thermal expansion", "method": {"name": "harmonic phonons by finite displacements in r²SCAN", "program": "Our DFT code for the forces and phonopy 4.13 for the interpolation, with our own scripts for the force constants and sums", "known_error": "In our tests of r²SCAN, 11 of 136 crystals with a measured structure had an imaginary mode, and in 7 crystals whose lowest mode was at 20i to 73i cm⁻¹, VASP's lay within 9 cm⁻¹ of it."}, "notes": ["Wavevectors q are in the reciprocal axes of the conventional cell.", "The values leave out spin–orbit coupling.", "The remaining notes are on the crystal's structure and ground state.", "In a wide-gap oxide of Ti, V, Nb, Ta, Mo or W, the gap in r²SCAN is typically 0 to 15% below the measured edge of absorption, by our tests."], "values": {"mean_linear_expansion_at_300_K_1e-6_per_K": null}, "structure": {"origin_choice": 2, "cell": {"a": 4.944, "c": 10.421}, "sites": [["Hf", "4a", 0, 0.25, 0.125], ["Ti", "4b", 0, 0.25, 0.625], ["O", "16f", 0.1862, 0.0172, 0.2885]], "relaxed_in": "r²SCAN", "starting_structure": "a calculated one from the Alexandria database"}, "ground_state": {"method": "r²SCAN", "program": "our DFT code", "energy_above_hull_meV_per_atom": 19, "magnetic_order": "none"}, "notes_on_the_results": {"notes": ["No expansion was calculated, since the quasi-harmonic approximation needs every phonon to be real.", "There are imaginary modes at 2 of the 10 wavevectors that were calculated. The lowest calculated mode is 34i cm⁻¹ at q = (1/2, 0, 1/2). It has 42% of its kinetic energy on Hf, 36% on O and 23% on Ti, and moves the atoms mostly perpendicular to c. O moves furthest. So the crystal would distort at 0 K, unless zero-point motion prevents it. Heat can make such a structure stable, which harmonic phonons can't show. The interpolation between the waves goes down to 48i cm⁻¹, which may be its own error."]}, "run_times": {"this_property": ["Our DFT code, r²SCAN single point, 11 runs (12 atoms, 128 k-points): 9 to 25 s each on 4 vCPUs (AMD EPYC), summing to 3.8 min.", "Our DFT code, r²SCAN single point, 87 runs: from 15 s (24 atoms, 64 k-points) to 75 s (48 atoms, 32 k-points) on 16 vCPUs (AMD EPYC), summing to 58 min.", "Our DFT code, r²SCAN DFPT permittivity and Born charges with their ground state (12 atoms, 75 k-points, further k-points of its own for the field's response): 7 s on 16 vCPUs (AMD EPYC).", "phonopy, phonon spectrum and thermal properties from given force constants (12 atoms): 9 s on 4 vCPUs (AMD EPYC).", "phonopy, phonon density of states from given force constants (12 atoms): 5 s on 4 vCPUs (AMD EPYC).", "Together these used 16 vCPU-hours."]}}